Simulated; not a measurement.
{"formula": "Sr2CrSnO6", "space_group": "P4/mmm", "property": "magnetic ground state among collinear orders", "method": {"name": "r²SCAN+U (U = 1 eV on Cr)", "program": "dft", "known_error": "On oxides and halides with a U in our tests, it told rightly whether a magnet has a net moment or is an antiferromagnet in 158 of 184, missed measured ordered moments by 0.3 μB on average, and gave an order to 10 of 11 that really have none. Its competing phases and elements may have used any of our builds. Put on one zero, their energies agreed within 0.13 meV per atom in nine of ten, but about one magnetic run in fifty ended in another state."}, "notes": ["The moments are spins alone, and a site's is that within a sphere whose radius is about 0.4 of its atom's shortest bond.", "The values with spin–orbit coupling rest on a further run, with no atom moved and the spins started along c. All the others leave it out."], "caution": "Some of these results are doubtful; see the notes after them.", "values": {"magnetic_order": "antiferromagnetic", "kind_of_order_is_decided_in_this_method": true, "net_moment_μB_per_formula_unit": 0.0, "site_moments_μB": {"Cr": [1.66, -1.66]}, "with_spin_orbit": {"sizes_of_spin_moments_μB": {"Cr": 1.66}}, "without_it_on_the_same_k_points": {"sizes_of_spin_moments_μB": {"Cr": 1.66}}, "list_of_orders": [{"order": "the ground state's order (spins opposed in all of the Cr–Cr pairs at 3.97 Å and all at 7.85 Å)", "energy_meV_per_magnetic_atom": -38}, {"order": "spins opposed in all of the Cr–Cr pairs at 3.97 Å and none at 7.85 Å", "energy_meV_per_magnetic_atom": -38}, {"order": "spins opposed in half of the Cr–Cr pairs at 3.97 Å and none at 7.85 Å", "energy_meV_per_magnetic_atom": -24}, {"order": "spins opposed in half of the Cr–Cr pairs at 3.97 Å and all at 7.85 Å", "energy_meV_per_magnetic_atom": -24}, {"order": "parallel spins", "energy_meV_per_magnetic_atom": 0}]}, "structure": {"cell": {"a": 3.964, "c": 7.849}, "sites": [["Sr", "2g", 0, 0, 0.2323], ["Cr", "1c", 0.5, 0.5, 0], ["Sn", "1d", 0.5, 0.5, 0.5], ["O", "2e", 0, 0.5, 0.5], ["O", "2f", 0, 0.5, 0], ["O", "2h", 0.5, 0.5, 0.2366]], "relaxed_in": "r²SCAN+U (U = 1 eV on Cr)", "starting_structure": "a calculated one from the Alexandria database"}, "ground_state": {"method": "r²SCAN+U", "program": "dft", "energy_above_hull_meV_per_atom": 65}, "notes_on_the_results": {"notes": ["By their coarse meshes of k-points, the list's energies can be several meV off.", "Spins are opposed in all of the Cr–Cr pairs at 3.96 Å and in none at 5.61 Å. The spins form alternating (111) layers, 2.6 Å apart. The pairs that O bridges at over 140° are Cr–O–Cr at 3.96 Å (180°), all opposed.", "This is the lowest state found from 11 collinear starts. The list's distances and energies, per Cr, are from rougher runs with fewer k-points, on the structure relaxed from parallel spins. With the two compared states relaxed and with the full k-points, this state lies 38 meV per Cr below parallel spins. The list leaves out further states, from +0.3 up.", "The electrons with a U may settle in several states, and this is the lowest that a search found in this cell. The orbitals with a U have less symmetry than the starting structure, and the atoms were free to follow. A run that starts from free atoms' orbitals, with high parallel spins, ends instead in a metal. That lies 8 meV per atom above the lowest state that a search of the orbitals finds, with both on a starting guess that a learned potential had relaxed and DFT hadn't.", "In our tests on oxides of tetravalent or pentavalent Cr, so narrow a gap in r²SCAN with a U was typically a quarter of HSE06's. So it may be several times too narrow, though the only one that we could set against measurement was too wide."]}}